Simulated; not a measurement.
{"formula": "MnPd12Sb3", "space_group": "P4/mmm", "property": "orbital make-up of the electronic states", "method": {"name": "r²SCAN, with Löwdin's projections of the states", "program": "our DFT code", "known_error": "In our tests on 61 crystals, our DFT code and VASP agreed within 0.05 eV on a centre and 1 point on a share nine times in ten, but another choice of orbitals often changes a share by 10 to 60% of itself, and typically moves a centre by 0.1 eV, or by 0.3 for an early metal's d and 0.7 for a metal's p."}, "notes": ["Our DFT code projects the states on free atoms' orbitals, made orthogonal by Löwdin's method, and our own script averages over energy, so counts and shares are approximate.", "A shell's centre is the mean energy of the middle 80% of its filled states, over all its element's atoms, and its marks are the means around their 10% and 90% points. Its count includes its share of the bonds, so a formally empty shell has one too.", "Energies are from the Fermi level, and states are counted down to −12 eV, or −17 for Sb 5s and Sb 5p. A shell may have gaps between its marks, so its centre is a mean and needn't be a level. Weight in a distant band can pull a mark far out, and the centre too.", "Densities of states are of both spins, and are converged to about 5%, except beside narrow peaks and in dips. Those at the Fermi level are averaged over about 0.1 eV, so beside a steep edge they take in its tail.", "The rest of the states lies in shells that aren't named, such as most elements' outer s, or in no orbital, as between the atoms. Most metals' empty p shells aren't projected on, so their neighbours' counts and shares take in part of that weight.", "These states are calculated without spin–orbit coupling, which would split Sb 5p.", "The remaining notes are on the crystal's structure and ground state.", "r²SCAN can give a metal moments that are too large, or that the real one lacks, and can choose the wrong order."], "caution": "The crystal's structure or ground state is in some doubt; see the notes after the results.", "structure": {"cell": {"a": 4.002, "c": 15.895}, "sites": [["Mn", "1a", 0, 0, 0], ["Pd", "1c", 0.5, 0.5, 0], ["Pd", "1d", 0.5, 0.5, 0.5], ["Pd", "2h", 0.5, 0.5, 0.2512], ["Pd", "4i", 0, 0.5, 0.1211], ["Pd", "4i", 0, 0.5, 0.3744], ["Sb", "1b", 0, 0, 0.5], ["Sb", "2g", 0, 0, 0.2392]], "relaxed_in": "r²SCAN", "starting_structure": "a calculated one from the Alexandria database"}, "values": {"filled_shells": {"Mn 3d": {"electrons_per_atom": 5.4, "centre_eV": -3.18, "lower_mark_eV": -4.7, "upper_mark_eV": -1.4}, "Pd 4d": {"electrons_per_atom": 9.4, "centre_eV": -3.03, "lower_mark_eV": -5.1, "upper_mark_eV": -1.2}, "Sb 5s": {"electrons_per_atom": 1.6, "centre_eV": -10.09, "lower_mark_eV": -11.7, "upper_mark_eV": -1.8}, "Sb 5p": {"electrons_per_atom": 3.0, "centre_eV": -5.09, "lower_mark_eV": -6.6, "upper_mark_eV": -1.6}}, "states_at_the_fermi_level_per_eV_per_atom": 0.28, "mean_states_per_eV_per_atom_in_ranges_from_the_fermi_level": {"−1.5 to 0 eV": 0.8, "−0.3 to 0 eV": 0.21, "0 to 0.3 eV": 0.47, "0 to 1.5 eV": 0.44}, "shares_at_the_fermi_level_percent": {"Pd 4d": 56, "Sb 5p": 27, "Sb 5s": 2, "Mn 3d": 1, "the rest": 13}, "states_at_the_fermi_level_per_eV_per_atom_of_its_element": {"Mn 3d": 0.068, "Pd 4d": 0.21, "Sb 5s": 0.038, "Sb 5p": 0.4}}, "ground_state": {"method": "r²SCAN", "program": "our DFT code", "energy_above_hull_meV_per_atom": 27, "magnetic_order": "antiferromagnetic", "kind_of_order_is_decided_in_this_method": false}, "notes_on_the_results": {"notes": ["Within 1.5 eV of the Fermi level the density of states, per eV and atom and averaged over about 0.1 eV, is highest (1.54) at the lower end of that range. Within 1.5 eV of the Fermi level it is lowest (0.20) at −0.15 eV.", "The remaining notes are on the crystal's structure and ground state.", "The magnetic order is undecided, since the lowest states are too close to rank with confidence."]}, "run_times": {"this_property": ["Our DFT code, r²SCAN single point with density of states (32 atoms, 243 k-points, 768-point k-mesh for the density of states, spin-polarised): 2.9 min on 16 vCPUs (Intel Xeon)."]}}